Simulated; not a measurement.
{"formula": "AlN", "space_group": "P4_2/mnm", "property": "point defect", "of": {"defect": "Cr on Al's site"}, "method": {"name": "HSE06 supercell at one k-point, with the atoms held where r²SCAN left them after a search in PBEsol, and corrected for its size", "program": "VASP 6.6.1, with our DFT code for the band gap and the permittivities, and pydefect 0.10.1 for the correction", "known_error": "Twelve levels of V to Ni in five semiconductors, none an oxide or halide, lay 0.2 eV too near the valence band on average and up to 0.75."}, "notes": ["Charges from +3 to −3 were calculated, in a supercell of 64 atoms whose images lie 9.7 Å apart. There, at one mean-value k-point, away from Γ, VASP relaxed 40 defect structures with PBEsol, and then, with r²SCAN, the best at each charge that the defect held. A relaxation stops, often at its first step in the second functional, once it is predicted to gain under 4 meV more in the first or 8 meV in the second, and that gain is counted. One that runs out of steps may have up to 50 meV left. The size correction (after Kumagai and Oba) uses a static permittivity of 6.9 to 8.3 by axis.", "Only the nearest neighbours are listed, so longer bonds may be left out.", "The remaining notes are on the crystal's structure and ground state.", "The gap in r²SCAN is typically 20 to 30% too narrow, by our tests."], "caution": "Some of these results are doubtful; see the notes after them.", "structure": {"cell": {"a": 5.286, "c": 3.1}, "sites": [["Al", "4f", 0.1768, 0.1768, 0], ["N", "4g", 0.1848, 0.8152, 0]], "relaxed_in": "r²SCAN", "starting_structure": "a calculated one from the Open Quantum Materials Database"}, "values": {"host_band_gap_eV": 5.2, "stable_charges": [2, 1, 0, -1], "transition_levels": [{"charges": "+2/+1", "above_valence_band_eV": 0.05, "below_conduction_band_eV": 5.15}, {"charges": "+1/0", "above_valence_band_eV": 2.43, "below_conduction_band_eV": 2.78}, {"charges": "0/-1", "above_valence_band_eV": 3.7, "below_conduction_band_eV": 1.51}]}, "ground_state": {"method": "r²SCAN", "program": "our DFT code", "energy_above_hull_meV_per_atom": 33, "magnetic_order": "none"}, "notes_on_the_results": {"notes": ["VASP then ran HSE06 on six of the defect's structures and on the perfect cell, with the atoms held. Those are the states that were stable in r²SCAN or might become so, with any other spin that lay lowest in PBEsol but that neither of the two could hold, and the hybrid hasn't tested any other charge. The valence-band top is the perfect cell's highest level, moved by r²SCAN's step from its k-point to the true top, and the gap of 5.2 eV is HSE06's by our DFT code.", "As the Fermi level rises through the gap, the defect's charge goes from +2 to +1, then 0, then −1. (+2/+1) lies 0.05 eV above the valence-band top and 5.15 eV below the conduction-band bottom. (+1/0) lies 2.43 eV above the valence-band top and 2.78 eV below the conduction-band bottom. (0/−1) lies 3.70 eV above the valence-band top and 1.51 eV below the conduction-band bottom.", "Counting from the valence-band top, the study from r²SCAN's energies, in the same gap, has (+2/+1) at 0.54 eV; (+1/0) at 2.88 eV; (0/−1) at 3.98 eV.", "At a charge of +2, with one unpaired electron and 85% of the atoms' spin on one Cr, it has 4 N at 1.77 to 1.85 Å, where Al had 4 N at 1.86 to 1.91 Å. At a charge of +1, with two unpaired electrons and 92% of the atoms' spin on one Cr, it has 4 N at 1.85 to 1.90 Å, where Al had 4 N at 1.86 to 1.91 Å. At a charge of 0, with three unpaired electrons and 96% of the atoms' spin on one Cr, it has 4 N at 1.95 to 1.98 Å, where Al had 4 N at 1.86 to 1.91 Å. At a charge of −1, with four unpaired electrons and 97% of the atoms' spin on one Cr, it has 4 N at 2.06 Å, where Al had 4 N at 1.86 to 1.91 Å.", "Where Cr has a partly filled d or f shell, its levels are less sure, since its structures and spins come from semilocal functionals, and a hybrid too can misplace such a shell. That near the valence-band top, and at so high a charge, (+2/+1) may not lie in the gap at all, given the error of the correction for the cell's size.", "HSE06 often makes so wide a gap too narrow, by a few tenths of an eV or, in the widest, by over 2 eV, so levels may lie further from one edge or both than is given, and one just inside the true gap may be missed.", "The remaining notes are on the crystal's structure and ground state.", "The crystal lies 33 meV per atom above another structure of this formula, a measured one (COD 9008860) in space group P6_3mc."]}, "run_times": {"this_property": ["Our DFT code, r²SCAN single point (8 atoms, 90 k-points): 4 s on 4 vCPUs (AMD EPYC).", "Our DFT code, HSE06 single point with band energies (8 atoms, 54 k-points, bands at 1 k-point): 7 s on 16 vCPUs (AMD EPYC).", "Our DFT code, r²SCAN single point with band energies (8 atoms, 250 k-points, bands at 4 k-points): 5 s on 4 vCPUs (AMD EPYC).", "Our DFT code, r²SCAN DFPT Γ-point phonons, permittivity and Born charges with their ground state (8 atoms, 90 k-points, further k-points of its own for the field's response): 16 s on 4 vCPUs (AMD EPYC).", "pydefect, finite-size charge corrections, 46 runs: 2 to 4 s each on 4 vCPUs (AMD EPYC), summing to 2.0 min.", "Its runs, timed or not, include those on the perfect crystal, and the semilocal search for the defect's structures."]}}